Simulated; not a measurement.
{"formula": "MgZr6Sb2", "space_group": "P-62m", "property": "relaxed structure and formation energy", "method": {"name": "r²SCAN", "program": "dft", "known_error": "On compounds other than oxides and halides in our tests, it missed measured formation enthalpies by 0.06 eV per atom and volumes by 1.6% on average. Its competing phases and elements may have used any of our builds. Put on one zero, their energies agreed within 0.13 meV per atom in nine of ten, but about one magnetic run in fifty ended in another state."}, "notes": ["A learned potential took the relaxation's first steps, and DFT finished it. No distortion of lower symmetry was looked for, except any that an order of spins or orbitals brings, so the crystal may be unstable against one.", "The values with spin–orbit coupling rest on a further run, with no atom moved. All the others leave it out.", "The hull is built from a list of measured and predicted phases of these elements, in the same method. Most of those were relaxed by a learned potential and then loosely by DFT, which in a few left the potential's cell as it was.", "In our tests the cohesive energies of 22 transition metals missed by 0.4 eV per atom on average, and a compound carries its elements' errors in proportion.", "The states at the Fermi level are averaged over about 0.1 eV.", "A label such as Zr1 counts that element's sites, in the structure's order.", "The formation energy is relative to hcp Mg, ω-Zr (lower in r²SCAN than its usual form) and rhombohedral Sb.", "Our list of phases has no other structure of this formula, so none was compared."], "structure": {"cell": {"a": 7.75, "c": 3.931}, "sites": [["Mg", "1a", 0, 0, 0], ["Zr", "3f", 0.4092, 0, 0], ["Zr", "3g", 0.7492, 0, 0.5], ["Sb", "2d", "1/3", "2/3", 0.5]], "relaxed_in": "r²SCAN", "before_relaxation": {"source": "a calculated one from the Alexandria database", "space_group": "P-62m", "cell": {"a": 7.777, "c": 3.922}, "sites": [["Mg", "1a", 0, 0, 0], ["Zr", "3f", 0.4088, 0, 0], ["Zr", "3g", 0.7482, 0, 0.5], ["Sb", "2d", "1/3", "2/3", 0.5]]}}, "values": {"formation_energy_eV_per_atom": -0.418, "energy_above_hull_meV_per_atom": 94, "cohesive_energy_eV_per_atom": 4.97, "band_gap_eV": 0.0, "states_at_fermi_level_per_eV_per_atom": 0.63, "unenhanced_sommerfeld_coefficient_mJ_per_K2_per_mol_of_atoms": 1.47, "density_g_per_cm3": 6.62, "volume_Å3_per_atom": 22.72, "magnetic_order": "none", "formation_energy_with_spin_orbit_eV_per_atom": -0.418, "band_gap_with_spin_orbit_eV": 0.0, "states_at_fermi_level_with_spin_orbit_per_eV_per_atom": 0.63, "dimensions_of_bonding": 3, "is_polar": false, "nearest_neighbours_Å": {"Mg–Zr": 2.76, "Zr–Sb": 2.96}, "neighbours": {"Mg": "9 Zr (6 at 2.76 and 3 at 3.17 Å) [tricapped trigonal prism]", "Zr1": "4 Sb at 3.06 Å, 1 Mg at 3.17 Å and 6 Zr (2 at 3.29 and 4 at 3.40 Å)", "Zr2": "2 Mg at 2.76 Å, 2 Sb at 2.96 Å and 8 Zr (2 at 3.29, 2 at 3.37 and 4 at 3.40 Å)", "Sb": "9 Zr (3 at 2.96 and 6 at 3.06 Å)"}, "shortest_distances_of_other_pairs_Å": {"Mg–Mg": 3.93, "Sb–Sb": 3.93}, "lowest_mixture_of_other_formulas": [{"formula": "Zr3Sb", "space_group": "I-4", "share_of_atoms": 0.889, "formation_energy_eV_per_atom": -0.577, "structure_is_from": "the Materials Project"}, {"formula": "Mg", "share_of_atoms": 0.111}], "energy_above_that_mixture_meV_per_atom": 94}, "notes_on_the_results": {"notes": ["No lower state came from starting with parallel or opposed spins."]}, "run_times": {"relaxation_and_ground_state": ["The learned potential PET-MAD, first guess at the structure, which DFT may not use (9 atoms): 10 s on 4 vCPUs (Intel Xeon).", "r²SCAN single point, 10 runs (9 atoms): from 13 s (225 k-points, light settings) to 68 s (225 k-points, spin-polarised, light settings) on 4 vCPUs (Intel Xeon), summing to 5.0 min.", "r²SCAN single point, 4 runs (18 atoms, spin-polarised, light settings): from 9 s (5×5×5 k-mesh) to 53 s (162 k-points) on 16 vCPUs, summing to 1.9 min.", "r²SCAN relaxation (9 atoms, 225 k-points, 5 steps): 29 s on 4 vCPUs (Intel Xeon).", "r²SCAN single point with band energies (9 atoms, 250 k-points, bands at 128 k-points): 15 s on 16 vCPUs (Intel Xeon).", "r²SCAN single point with density of states (9 atoms, 128 k-points, 1,024-point k-mesh for the density of states): 35 s on 4 vCPUs (Intel Xeon).", "r²SCAN+SOC single point with density of states (9 atoms, 128 k-points, 1,024-point k-mesh for the density of states): 41 s on 16 vCPUs (Intel Xeon).", "Together these used 70 vCPU-minutes."]}}